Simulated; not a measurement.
{"material": "LaGa₂ on AlGaN₂(0001)", "family": "contacts to nitride semiconductors", "design": {"semiconductor": "AlGaN2", "face": "(0001)", "contact": "LaGa2"}, "name": "LaGa₂ on AlGaN₂(0001)", "semiconductor": "AlGaN2", "semiconductor_face": "(0001)", "contact": "LaGa2", "contact_structure": "relaxed from COD 8101139", "contact_space_group": "P6/mmm", "spin": "none, so any magnetic order is left out", "terminating_element": null, "segregated_element": null, "method": "Periodic cells of alternating semiconductor and contact, each with two interfaces and its own orientation of the contact, which takes the strain. The learned potential PET-MAD chose each cell's endings and arrangement. Our DFT code then relaxed all but the semiconductor's middle in r²SCAN (PAW, 480 eV). A barrier joins r²SCAN's Fermi level to the bulk's HSE06 band edges through the electrostatic potential in that middle, with spin–orbit coupling in the valence edge. It is the named face's, and the interface energy is the mean of that face's and the opposite one's. The interface energy is against the bulk semiconductor and the strained contact, whose strain energy is the learned potential's, at the chemical potentials given, which are in the middle of any range that is left free, and against the pure element for any added atoms. That with no reservoir has each cell at the potentials that favour it least, of those that the two crystals allow with the difference between the two mixed elements held as given. A relaxation has settled once its forces are under 0.12 eV/Å and the next step promises under 0.03 eV, or once they are under 0.35 eV/Å and two steps have gained under 0.03 eV.", "check_against_measurements": {"summary": "This method failed its comparison with measurements on such contacts. Against published electron barriers of 13 contacts on GaN and AlN, it was 1.16 eV off (root mean square), though studies of n-type and p-type layers differ by more than that among themselves. Within one study, the difference between two contacts was 1.00 eV off, which is worse than the 0.42 eV of predicting none. AlGaN₂, BN, most compounds and interface energies are unchecked. That comparison came before the search was made to favour stoichiometric faces, and a rerun of most of its cases was still worse than predicting none. The calculated gaps of GaN and AlN are 3.15 and 5.61 eV, against a measured 3.43 (Liu et al., MRS Proceedings) and 6.02 (Physical Review B 82, 075208, 2010). So these values are this method's, and aren't known to be a real contact's.", "properties": {}}, "notes": ["across this face the ordered alloy is a stack of pure planes, and each face is tried with only three of its four endings, so which parent compound's layer the contact meets, and a surplus of up to a plane, needn't be a preference", "on this polar face the barrier is rough, as the potential's slope in the semiconductor's middle is followed in a straight line to the face", "every interface is clean and at 0 K; the search lets the outer 3 to 4 Å of each crystal mix, which for a reactive metal can take up most or all of the contact, as that may be only 11 Å thick", "the search is short and can miss the lowest arrangement, and the barriers have no image lowering or band bending", "the k-mesh is shifted to leave out the zone's centre, so states at a band's very edge aren't sampled; a negative barrier means that the Fermi level lies in the band, and its size is rough", "VASP supplied the band edges' small steps from the k-mesh to the true extrema, and the spin–orbit shift", "the two mixed elements' chemical potentials differ as the energies of formation of AlN and GaN do, or as nearly as the contact allows", "in choosing the cells, any more or less N than a stoichiometric face has was priced at whichever end of the semiconductor's range of chemical potentials favours it least", "AlGaN₂ is an ordered crystal, which stands for the alloy with equal parts", "the search could add or remove outer atoms, so the element that meets the contact needn't be the one that usually ends this face"], "electron_barrier_eV": 0.94, "hole_barrier_eV": 3.25, "hse06_band_gap_eV": 4.18, "interface_energy_J_per_m2": 1.17, "interface_energy_with_no_reservoir_J_per_m2": 1.94, "values_are": "means over the cells", "cells_without_a_result": 0, "barrier_standard_error_eV": 0.39, "barrier_standard_error_is": "from these cells' scatter", "chemical_potentials_against_the_elements_eV": {"Al": -2.57, "Ga": -0.62, "N": -0.67, "La": -1.23}, "cells": [{"contact_face": "(0001)", "contact_strains_percent": [-3.2, -3.2], "area_angstrom2": 60.0, "formula": "Al28Ga52La16N59", "electron_barrier_eV": 0.54, "hole_barrier_eV": 3.64, "interface_energy_J_per_m2": 1.0, "rough_electron_barrier_at_the_opposite_face_eV": 1.83, "depth_of_the_deepest_atom_whose_bonding_differs_from_the_bulks_angstrom": 5.1, "k_mesh": [4, 4, 1], "largest_force_eV_per_angstrom": 0.114, "relaxation_settled": true, "thickest_mixed_layer_angstrom": 0.0, "contact_atoms": 40, "contact_atoms_over_3.6_angstrom_from_the_semiconductors": 30, "structure_from_the_learned_potential": {"lattice_angstrom": [[-1.573, 8.172, 0.0], [-6.291, -5.448, 0.0], [-0.931, -1.143, 37.283]], "species": ["Ga", "Ga", "Ga", "Ga", "Ga", "Ga", "Ga", "Ga", "La", "La", "La", "La", "N", "N", "N", "N", "N", "N", "N", "Ga", "Ga", "Ga", "Ga", "Ga", "Ga", "Ga", "N", "N", "N", "N", "N", "N", "N", "Al", "Al", "Al", "Al", "Al", "Al", "Al", "N", "N", "N", "N", "N", "N", "N", "Ga", "Ga", "Ga", "Ga", "Ga", "Ga", "Ga", "N", "N", "N", "N", "N", "N", "N", "Al", "Al", "Al", "Al", "Al", "Al", "Al", "N", "N", "N", "N", "N", "N", "N", "Ga", "Ga", "Ga", "Ga", "Ga", "Ga", "Ga", "N", "N", "N", "N", "N", "N", "N", "Al", "Al", "Al", "Al", "Al", "Al", "Al", "N", "N", "N", "N", "N", "N", "N", "Ga", "Ga", "Ga", "Ga", "Ga", "Ga", "Ga", "Al", "Al", "Al", "Al", "N", "N", "N", "N", "N", "N", "N", "Al", "Al", "Al", "N", "N", "N", "La", "La", "La", "La", "Ga", "Ga", "Ga", "Ga", "Ga", "Ga", "Ga", "Ga", "La", "La", "La", "La", "Ga", "Ga", "Ga", "Ga", "Ga", "Ga", "Ga", "Ga", "La", "La", "La", "La"], "cartesian_positions_angstrom": [[-2.352, 3.209, -15.015], [-4.741, -3.601, -15.026], [-5.512, 0.463, -15.023], [-1.581, -0.888, -14.973], [-4.725, 2.751, -14.836], [-0.786, 1.379, -14.677], [-1.585, 5.466, -14.673], [-3.943, -1.329, -14.682], [-3.139, 1.04, -12.631], [-4.035, 4.982, -12.64], [-6.982, 2.235, -12.636], [-6.296, -1.802, -12.402], [-1.57, 2.726, -10.646], [-6.294, -0.007, -10.643], [-4.719, 2.72, -10.639], [-4.723, -2.721, -10.651], [-7.833, 2.686, -10.489], [-3.129, 0.047, -10.493], [-3.197, 5.44, -10.489], [-1.603, 4.56, -9.87], [-6.294, -3.663, -9.872], [-1.574, -0.907, -9.863], [-4.687, -0.894, -9.872], [-3.14, 1.892, -9.797], [-4.788, 4.504, -9.803], [-6.229, 1.771, -9.8], [-1.569, 4.539, -7.918], [-6.292, -3.628, -7.919], [-4.72, -0.911, -7.919], [-1.572, -0.908, -7.9], [-3.144, 1.835, -7.874], [-4.736, 4.53, -7.878], [-6.274, 1.804, -7.876], [-3.146, 5.451, -7.327], [-3.142, -0.002, -7.325], [-0.003, -0.002, -7.327], [-1.562, 2.732, -7.31], [-4.73, -2.72, -7.312], [-6.289, -0.013, -7.311], [-4.718, 2.724, -7.278], [-4.722, -2.721, -5.431], [-6.293, -0.003, -5.43], [-3.149, 0.001, -5.438], [-4.719, 2.725, -5.409], [0.0, 0.002, -5.439], [-1.57, 2.725, -5.43], [-3.146, 5.446, -5.439], [-6.29, -3.633, -4.755], [-1.576, 4.541, -4.755], [-4.718, -0.906, -4.755], [-6.296, 1.815, -4.754], [-1.573, -0.907, -4.763], [-3.142, 1.814, -4.754], [-4.719, 4.546, -4.754], [-6.291, -3.632, -2.798], [-1.573, 4.54, -2.798], [-4.718, -0.908, -2.798], [-6.291, 1.816, -2.798], [-1.573, -0.908, -2.798], [-3.145, 1.816, -2.798], [-4.718, 4.54, -2.798], [-4.718, -2.724, -2.226], [-6.291, 0.0, -2.226], [-3.145, 0.0, -2.226], [-4.718, 2.724, -2.226], [0.0, 0.0, -2.226], [-1.573, 2.724, -2.226], [-3.145, 5.448, -2.226], [-4.718, -2.724, -0.334], [-6.291, 0.0, -0.334], [-3.145, 0.0, -0.334], [-4.718, 2.724, -0.334], [0.0, 0.0, -0.334], [-1.573, 2.724, -0.334], [-3.145, 5.448, -0.334], [-6.291, -3.632, 0.334], [-1.573, 4.54, 0.334], [-4.718, -0.908, 0.334], [-6.291, 1.816, 0.334], [-1.573, -0.908, 0.334], [-3.145, 1.816, 0.334], [-4.718, 4.54, 0.334], [-6.291, -3.632, 2.3], [-1.573, 4.54, 2.3], [-4.718, -0.908, 2.3], [-6.291, 1.816, 2.3], [-1.573, -0.908, 2.3], [-3.145, 1.816, 2.3], [-4.718, 4.54, 2.3], [-4.718, -2.724, 2.872], [-6.291, 0.0, 2.872], [-3.145, 0.0, 2.872], [-4.718, 2.724, 2.872], [0.0, 0.0, 2.872], [-1.573, 2.724, 2.872], [-3.145, 5.448, 2.872], [-4.671, -2.75, 4.818], [-6.273, -0.027, 4.755], [-3.198, -0.005, 4.734], [-4.718, 2.756, 4.783], [-0.013, 0.013, 4.71], [-1.574, 2.738, 4.955], [-3.168, 5.461, 4.812], [-6.22, -3.671, 5.398], [-1.574, 4.655, 5.453], [-4.721, -0.941, 5.448], [-6.309, 1.815, 5.296], [-1.598, -0.86, 5.488], [-3.217, 1.769, 5.381], [-4.685, 4.527, 5.574], [-6.143, 0.113, 8.008], [-1.586, 2.695, 7.358], [-0.234, -0.194, 7.636], [-2.846, -0.235, 7.661], [-6.435, 1.782, 7.188], [-4.613, -0.973, 7.466], [-1.477, 4.555, 7.484], [-6.315, -3.731, 7.467], [-3.148, 1.688, 7.439], [-1.514, -1.03, 8.86], [-4.711, 4.366, 7.708], [-4.754, -2.793, 8.183], [-4.857, 2.397, 8.039], [-3.061, 5.126, 8.455], [-4.945, -2.591, 10.025], [-5.463, 1.254, 9.557], [-2.676, 4.392, 10.139], [-0.927, 2.748, 10.904], [-8.02, 1.05, 10.915], [-4.213, -0.382, 10.789], [-4.905, 3.919, 10.954], [-2.507, 4.326, 13.545], [-1.744, 0.248, 13.073], [-6.432, -0.68, 13.129], [-3.306, 2.052, 13.253], [-5.677, -4.766, 13.271], [-4.874, -2.496, 13.53], [-5.659, 1.592, 13.446], [-2.516, -2.034, 13.245], [-1.726, 6.606, 15.551], [-4.871, 3.867, 15.551], [-0.941, 2.495, 15.55], [-4.073, -0.21, 15.558], [-5.659, -4.756, 17.742], [-2.515, -2.034, 17.735], [-6.446, -0.67, 17.694], [-3.303, 2.054, 17.739], [-5.662, 1.595, 17.99], [-2.509, 4.325, 17.986], [-4.877, -2.481, 17.989], [-1.729, 0.239, 17.974], [-1.729, 6.596, 20.131], [-4.865, 3.883, 20.127], [-0.935, 2.515, 20.14], [-4.074, -0.214, 20.136]]}, "structure_relaxed_in_r2scan": {"lattice_angstrom": [[-1.573, 8.172, 0.0], [-6.291, -5.448, 0.0], [-0.968, -1.184, 37.414]], "species": ["Ga", "Ga", "Ga", "Ga", "Ga", "Ga", "Ga", "Ga", "La", "La", "La", "La", "N", "N", "N", "N", "N", "N", "N", "Ga", "Ga", "Ga", "Ga", "Ga", "Ga", "Ga", "N", "N", "N", "N", "N", "N", "N", "Al", "Al", "Al", "Al", "Al", "Al", "Al", "N", "N", "N", "N", "N", "N", "N", "Ga", "Ga", "Ga", "Ga", "Ga", "Ga", "Ga", "N", "N", "N", "N", "N", "N", "N", "Al", "Al", "Al", "Al", "Al", "Al", "Al", "N", "N", "N", "N", "N", "N", "N", "Ga", "Ga", "Ga", "Ga", "Ga", "Ga", "Ga", "N", "N", "N", "N", "N", "N", "N", "Al", "Al", "Al", "Al", "Al", "Al", "Al", "N", "N", "N", "N", "N", "N", "N", "Ga", "Ga", "Ga", "Ga", "Ga", "Ga", "Ga", "Al", "Al", "Al", "Al", "N", "N", "N", "N", "N", "N", "N", "Al", "Al", "Al", "N", "N", "N", "La", "La", "La", "La", "Ga", "Ga", "Ga", "Ga", "Ga", "Ga", "Ga", "Ga", "La", "La", "La", "La", "Ga", "Ga", "Ga", "Ga", "Ga", "Ga", "Ga", "Ga", "La", "La", "La", "La"], "cartesian_positions_angstrom": [[-2.356, 3.2, -15.028], [-4.741, -3.611, -15.03], [-5.508, 0.45, -15.038], [-1.579, -0.9, -15.0], [-4.73, 2.736, -14.833], [-0.792, 1.369, -14.73], [-1.582, 5.451, -14.689], [-3.939, -1.347, -14.689], [-3.153, 1.027, -12.656], [-4.027, 4.961, -12.66], [-7.0, 2.227, -12.658], [-6.29, -1.796, -12.476], [-1.568, 2.724, -10.615], [-6.291, -0.004, -10.616], [-4.717, 2.723, -10.604], [-4.721, -2.719, -10.611], [-7.824, 2.686, -10.462], [-3.132, 0.054, -10.466], [-3.199, 5.434, -10.462], [-1.596, 4.556, -9.887], [-6.293, -3.657, -9.885], [-1.573, -0.907, -9.878], [-4.692, -0.896, -9.884], [-3.138, 1.894, -9.801], [-4.789, 4.506, -9.804], [-6.226, 1.772, -9.804], [-1.568, 4.539, -7.902], [-6.292, -3.628, -7.9], [-4.72, -0.911, -7.9], [-1.573, -0.908, -7.882], [-3.144, 1.837, -7.859], [-4.737, 4.531, -7.859], [-6.273, 1.804, -7.86], [-3.145, 5.451, -7.334], [-3.142, -0.001, -7.332], [-0.003, -0.002, -7.334], [-1.562, 2.733, -7.315], [-4.731, -2.719, -7.316], [-6.289, -0.013, -7.316], [-4.718, 2.724, -7.282], [-4.72, -2.721, -5.417], [-6.292, -0.004, -5.418], [-3.147, 0.0, -5.426], [-4.718, 2.724, -5.398], [0.002, 0.001, -5.427], [-1.569, 2.725, -5.417], [-3.145, 5.446, -5.427], [-6.289, -3.634, -4.764], [-1.575, 4.54, -4.763], [-4.717, -0.906, -4.763], [-6.295, 1.814, -4.763], [-1.572, -0.908, -4.773], [-3.141, 1.813, -4.763], [-4.718, 4.545, -4.763], [-6.291, -3.632, -2.798], [-1.573, 4.54, -2.798], [-4.718, -0.908, -2.798], [-6.291, 1.816, -2.798], [-1.573, -0.908, -2.798], [-3.145, 1.816, -2.798], [-4.718, 4.54, -2.798], [-4.718, -2.724, -2.226], [-6.291, 0.0, -2.226], [-3.145, 0.0, -2.226], [-4.718, 2.724, -2.226], [0.0, 0.0, -2.226], [-1.573, 2.724, -2.226], [-3.145, 5.448, -2.226], [-4.718, -2.724, -0.334], [-6.291, 0.0, -0.334], [-3.145, 0.0, -0.334], [-4.718, 2.724, -0.334], [0.0, 0.0, -0.334], [-1.573, 2.724, -0.334], [-3.145, 5.448, -0.334], [-6.291, -3.632, 0.334], [-1.573, 4.54, 0.334], [-4.718, -0.908, 0.334], [-6.291, 1.816, 0.334], [-1.573, -0.908, 0.334], [-3.145, 1.816, 0.334], [-4.718, 4.54, 0.334], [-6.291, -3.632, 2.3], [-1.573, 4.54, 2.3], [-4.718, -0.908, 2.3], [-6.291, 1.816, 2.3], [-1.573, -0.908, 2.3], [-3.145, 1.816, 2.3], [-4.718, 4.54, 2.3], [-4.718, -2.724, 2.872], [-6.291, 0.0, 2.872], [-3.145, 0.0, 2.872], [-4.718, 2.724, 2.872], [0.0, 0.0, 2.872], [-1.573, 2.724, 2.872], [-3.145, 5.448, 2.872], [-4.683, -2.752, 4.811], [-6.278, -0.032, 4.751], [-3.2, 0.007, 4.724], [-4.707, 2.75, 4.776], [0.001, 0.022, 4.706], [-1.569, 2.736, 4.845], [-3.163, 5.455, 4.813], [-6.253, -3.654, 5.416], [-1.571, 4.612, 5.466], [-4.718, -0.939, 5.45], [-6.301, 1.811, 5.308], [-1.592, -0.853, 5.468], [-3.18, 1.787, 5.395], [-4.695, 4.522, 5.583], [-6.12, 0.106, 8.037], [-1.594, 2.698, 7.592], [-0.214, -0.211, 7.658], [-2.855, -0.255, 7.678], [-6.425, 1.774, 7.188], [-4.608, -0.992, 7.448], [-1.469, 4.544, 7.476], [-6.326, -3.74, 7.467], [-3.135, 1.676, 7.43], [-1.509, -1.063, 8.797], [-4.708, 4.36, 7.664], [-4.744, -2.804, 8.203], [-4.849, 2.399, 8.057], [-3.067, 5.135, 8.455], [-4.933, -2.632, 10.034], [-5.421, 1.244, 9.547], [-2.683, 4.332, 10.096], [-0.915, 2.725, 11.032], [-8.058, 0.998, 11.023], [-4.267, -0.397, 10.93], [-4.898, 3.897, 11.031], [-2.542, 4.288, 13.618], [-1.774, 0.215, 13.103], [-6.463, -0.704, 13.194], [-3.343, 2.02, 13.359], [-5.699, -4.796, 13.343], [-4.9, -2.534, 13.612], [-5.691, 1.57, 13.492], [-2.538, -2.056, 13.377], [-1.765, 6.561, 15.625], [-4.907, 3.836, 15.677], [-0.974, 2.45, 15.63], [-4.109, -0.254, 15.627], [-5.691, -4.797, 17.962], [-2.543, -2.068, 17.963], [-6.476, -0.705, 17.878], [-3.331, 2.016, 17.942], [-5.692, 1.552, 18.018], [-2.542, 4.284, 17.94], [-4.907, -2.525, 17.935], [-1.758, 0.199, 17.936], [-1.759, 6.546, 20.22], [-4.899, 3.832, 20.238], [-0.976, 2.47, 20.228], [-4.124, -0.266, 20.217]]}}, {"contact_face": "(10-11)", "contact_strains_percent": [-2.4, -6.6], "area_angstrom2": 68.5, "formula": "Al32Ga64La16N73", "electron_barrier_eV": 1.33, "hole_barrier_eV": 2.85, "interface_energy_J_per_m2": 1.33, "rough_electron_barrier_at_the_opposite_face_eV": 1.71, "k_mesh": [4, 4, 1], "largest_force_eV_per_angstrom": 0.136, "relaxation_settled": true, "thickest_mixed_layer_angstrom": 1.5, "contact_atoms": 40, "contact_atoms_over_3.6_angstrom_from_the_semiconductors": 27, "structure_from_the_learned_potential": {"lattice_angstrom": [[-1.573, 8.172, 0.0], [-7.864, -2.724, 0.0], [-1.584, -2.915, 37.868]], "species": ["La", "La", "Ga", "Ga", "La", "Ga", "Ga", "Ga", "Ga", "N", "La", "La", "La", "La", "N", "N", "N", "N", "N", "N", "N", "N", "Ga", "Ga", "Ga", "Ga", "Ga", "Ga", "Ga", "Ga", "N", "N", "N", "N", "N", "N", "N", "N", "Al", "Al", "Al", "Al", "Al", "Al", "Al", "Al", "N", "N", "N", "N", "N", "N", "N", "N", "Ga", "Ga", "Ga", "Ga", "Ga", "Ga", "Ga", "Ga", "N", "N", "N", "N", "N", "N", "N", "N", "Al", "Al", "Al", "Al", "Al", "Al", "Al", "Al", "N", "N", "N", "N", "N", "N", "N", "N", "Ga", "Ga", "Ga", "Ga", "Ga", "Ga", "Ga", "Ga", "N", "N", "N", "N", "N", "N", "N", "N", "Al", "Al", "Al", "Al", "Al", "Al", "Al", "Al", "N", "N", "N", "N", "N", "N", "N", "N", "Ga", "Ga", "Ga", "Ga", "Ga", "Ga", "Ga", "Ga", "Al", "Al", "N", "N", "N", "N", "N", "N", "N", "N", "Al", "Al", "Al", "Al", "Al", "Al", "Ga", "N", "Ga", "Ga", "N", "N", "N", "N", "N", "Ga", "N", "N", "Ga", "Ga", "Ga", "Ga", "La", "La", "La", "Ga", "Ga", "Ga", "Ga", "Ga", "Ga", "La", "La", "La", "Ga", "Ga", "Ga", "Ga", "Ga", "Ga", "La", "La", "La", "Ga", "Ga", "Ga", "Ga", "Ga", "Ga"], "cartesian_positions_angstrom": [[-4.234, 6.848, -16.365], [-0.519, 2.644, -16.299], [-7.176, 6.29, -15.755], [-3.407, 1.65, -15.735], [-6.372, 3.261, -15.696], [-1.705, 5.841, -14.872], [-3.465, 4.093, -14.528], [-5.391, 0.207, -14.364], [-1.323, 0.515, -14.31], [-7.904, 3.108, -13.915], [-8.205, 5.161, -12.659], [-7.874, 1.137, -12.422], [-3.535, 1.847, -12.443], [-4.456, 6.205, -12.343], [-6.288, 5.446, -10.724], [-6.358, 0.043, -10.634], [-3.129, 0.009, -10.629], [-1.609, 2.73, -10.626], [-7.872, 2.717, -10.575], [-9.376, 5.417, -10.536], [-3.191, 5.48, -10.543], [-4.66, 2.68, -10.484], [-4.781, -0.869, -9.957], [-7.878, -0.922, -9.903], [-3.1, 7.311, -9.837], [-6.266, 1.822, -9.846], [-7.822, 4.502, -9.797], [-1.626, 4.555, -9.862], [-4.743, 4.491, -9.848], [-3.081, 1.801, -9.687], [-4.724, -0.908, -7.966], [-7.871, -0.907, -7.927], [-3.144, 7.271, -7.898], [-7.848, 4.537, -7.879], [-6.29, 1.817, -7.898], [-4.729, 4.54, -7.906], [-1.581, 4.539, -7.908], [-3.133, 1.809, -7.808], [-6.293, -0.006, -7.341], [-7.862, -2.714, -7.318], [-3.15, 5.449, -7.322], [-6.287, 5.464, -7.318], [-7.865, 2.714, -7.311], [-3.156, -0.026, -7.302], [-4.732, 2.728, -7.293], [-1.55, 2.733, -7.288], [-6.29, -0.003, -5.449], [-7.867, 2.723, -5.431], [-3.152, -0.008, -5.426], [-4.723, 2.728, -5.42], [-6.291, 5.455, -5.436], [-0.001, 0.002, -5.435], [-1.566, 2.728, -5.416], [-3.148, 5.448, -5.438], [-7.857, -0.908, -4.753], [-1.575, 4.544, -4.751], [-4.724, -0.907, -4.751], [-6.294, 1.812, -4.756], [-7.863, 4.541, -4.758], [-3.145, 7.263, -4.756], [-3.146, 1.815, -4.756], [-4.72, 4.545, -4.753], [-7.864, -0.908, -2.798], [-1.573, 4.54, -2.798], [-4.718, -0.908, -2.798], [-6.291, 1.816, -2.798], [-7.864, 4.54, -2.798], [-3.145, 7.264, -2.798], [-3.145, 1.816, -2.798], [-4.718, 4.54, -2.798], [-6.291, 0.0, -2.226], [-7.864, 2.724, -2.226], [-3.145, 0.0, -2.226], [-4.718, 2.724, -2.226], [-6.291, 5.448, -2.226], [0.0, 0.0, -2.226], [-1.573, 2.724, -2.226], [-3.145, 5.448, -2.226], [-6.291, 0.0, -0.334], [-7.864, 2.724, -0.334], [-3.145, 0.0, -0.334], [-4.718, 2.724, -0.334], [-6.291, 5.448, -0.334], [0.0, 0.0, -0.334], [-1.573, 2.724, -0.334], [-3.145, 5.448, -0.334], [-7.864, -0.908, 0.334], [-1.573, 4.54, 0.334], [-4.718, -0.908, 0.334], [-6.291, 1.816, 0.334], [-7.864, 4.54, 0.334], [-3.145, 7.264, 0.334], [-3.145, 1.816, 0.334], [-4.718, 4.54, 0.334], [-7.864, -0.908, 2.3], [-1.573, 4.54, 2.3], [-4.718, -0.908, 2.3], [-6.291, 1.816, 2.3], [-7.864, 4.54, 2.3], [-3.145, 7.264, 2.3], [-3.145, 1.816, 2.3], [-4.718, 4.54, 2.3], [-6.291, 0.0, 2.872], [-7.864, 2.724, 2.872], [-3.145, 0.0, 2.872], [-4.718, 2.724, 2.872], [-6.291, 5.448, 2.872], [0.0, 0.0, 2.872], [-1.573, 2.724, 2.872], [-3.145, 5.448, 2.872], [-6.278, -0.009, 4.771], [-7.871, 2.725, 4.788], [-3.154, -0.004, 4.77], [-4.712, 2.726, 4.772], [-6.295, 5.454, 4.768], [-0.004, -0.001, 4.774], [-1.576, 2.728, 4.79], [-3.147, 5.452, 4.794], [-7.852, -0.905, 5.404], [-1.577, 4.541, 5.417], [-4.71, -0.915, 5.45], [-6.284, 1.808, 5.393], [-7.86, 4.553, 5.416], [-3.157, 7.282, 5.421], [-3.149, 1.801, 5.422], [-4.736, 4.542, 5.413], [-6.299, 5.439, 8.03], [-7.787, 2.752, 7.895], [-6.273, 1.808, 7.352], [-4.747, 4.542, 7.385], [-7.845, -0.902, 7.37], [-3.164, 7.294, 7.399], [-3.142, 1.788, 7.408], [-7.857, 4.553, 7.395], [-4.705, -0.925, 7.448], [-1.577, 4.542, 7.513], [-4.714, 2.72, 7.912], [0.0, 0.013, 7.925], [-6.277, 0.009, 7.946], [-3.223, 5.493, 7.895], [-3.159, -0.007, 8.049], [-1.563, 2.653, 7.916], [-7.994, 4.518, 10.578], [-4.716, 2.722, 9.772], [-4.826, -0.949, 10.672], [-1.585, 4.575, 9.849], [-0.022, 0.055, 9.796], [-6.276, 0.037, 9.826], [-3.205, 5.495, 9.814], [-3.166, -0.017, 10.036], [-1.561, 2.702, 9.881], [-3.181, 1.868, 10.58], [-7.808, 2.731, 9.828], [-6.314, 5.385, 9.993], [-6.236, 1.829, 10.584], [-4.672, 4.479, 10.601], [-3.079, 7.271, 10.613], [-7.809, -0.887, 10.559], [-3.13, 0.009, 13.149], [-1.275, 3.821, 12.927], [-6.528, 4.723, 13.212], [-4.273, 2.807, 12.721], [-1.656, 7.389, 12.802], [-6.562, -0.725, 12.952], [-0.987, 6.157, 15.035], [-5.171, -1.156, 15.25], [-3.161, 2.539, 15.119], [-6.147, 1.788, 15.666], [-4.004, 5.495, 15.943], [-0.351, 0.919, 15.732], [-3.481, 0.349, 16.304], [-7.162, 4.799, 16.294], [-1.34, 3.914, 16.067], [-2.082, -0.442, 18.194], [-5.778, 4.023, 18.159], [0.014, 3.131, 17.985], [-3.103, 2.568, 18.639], [-5.234, -1.129, 18.665], [-1.038, 6.132, 18.679], [-4.089, 5.523, 19.231], [-6.304, 1.847, 19.18], [-0.516, 1.131, 19.298], [-2.866, 4.826, 21.327], [-4.726, 0.984, 20.842], [-8.384, 5.571, 20.899]]}, "structure_relaxed_in_r2scan": {"lattice_angstrom": [[-1.573, 8.172, 0.0], [-7.864, -2.724, 0.0], [-1.83, -2.918, 37.854]], "species": ["La", "La", "Ga", "Ga", "La", "Ga", "Ga", "Ga", "Ga", "N", "La", "La", "La", "La", "N", "N", "N", "N", "N", "N", "N", "N", "Ga", "Ga", "Ga", "Ga", "Ga", "Ga", "Ga", "Ga", "N", "N", "N", "N", "N", "N", "N", "N", "Al", "Al", "Al", "Al", "Al", "Al", "Al", "Al", "N", "N", "N", "N", "N", "N", "N", "N", "Ga", "Ga", "Ga", "Ga", "Ga", "Ga", "Ga", "Ga", "N", "N", "N", "N", "N", "N", "N", "N", "Al", "Al", "Al", "Al", "Al", "Al", "Al", "Al", "N", "N", "N", "N", "N", "N", "N", "N", "Ga", "Ga", "Ga", "Ga", "Ga", "Ga", "Ga", "Ga", "N", "N", "N", "N", "N", "N", "N", "N", "Al", "Al", "Al", "Al", "Al", "Al", "Al", "Al", "N", "N", "N", "N", "N", "N", "N", "N", "Ga", "Ga", "Ga", "Ga", "Ga", "Ga", "Ga", "Ga", "Al", "Al", "N", "N", "N", "N", "N", "N", "N", "N", "Al", "Al", "Al", "Al", "Al", "Al", "Ga", "N", "Ga", "Ga", "N", "N", "N", "N", "N", "Ga", "N", "N", "Ga", "Ga", "Ga", "Ga", "La", "La", "La", "Ga", "Ga", "Ga", "Ga", "Ga", "Ga", "La", "La", "La", "Ga", "Ga", "Ga", "Ga", "Ga", "Ga", "La", "La", "La", "Ga", "Ga", "Ga", "Ga", "Ga", "Ga"], "cartesian_positions_angstrom": [[-4.274, 6.751, -16.337], [-0.517, 2.613, -16.231], [-7.209, 6.241, -15.798], [-3.456, 1.59, -15.629], [-6.373, 3.242, -15.781], [-1.722, 5.838, -14.818], [-3.528, 4.079, -14.488], [-5.437, 0.126, -14.308], [-1.332, 0.455, -14.322], [-7.892, 3.125, -13.87], [-8.151, 5.229, -12.72], [-7.883, 1.195, -12.451], [-3.496, 1.802, -12.448], [-4.411, 6.207, -12.375], [-6.288, 5.446, -10.695], [-6.348, 0.034, -10.589], [-3.124, 0.016, -10.584], [-1.613, 2.729, -10.586], [-7.868, 2.708, -10.53], [-9.378, 5.421, -10.548], [-3.185, 5.481, -10.516], [-4.661, 2.675, -10.469], [-4.771, -0.875, -9.964], [-7.877, -0.922, -9.918], [-3.094, 7.314, -9.844], [-6.263, 1.813, -9.844], [-7.829, 4.505, -9.823], [-1.624, 4.55, -9.86], [-4.745, 4.49, -9.865], [-3.092, 1.81, -9.689], [-4.715, -0.912, -7.943], [-7.871, -0.908, -7.907], [-3.145, 7.27, -7.883], [-7.854, 4.541, -7.88], [-6.29, 1.814, -7.871], [-4.729, 4.545, -7.896], [-1.579, 4.537, -7.886], [-3.138, 1.811, -7.8], [-6.29, -0.01, -7.348], [-7.863, -2.713, -7.322], [-3.148, 5.449, -7.327], [-6.29, 5.46, -7.324], [-7.864, 2.719, -7.32], [-3.153, -0.023, -7.305], [-4.734, 2.732, -7.299], [-1.55, 2.729, -7.293], [-6.289, -0.003, -5.438], [-7.866, 2.723, -5.422], [-3.15, -0.008, -5.414], [-4.72, 2.727, -5.41], [-6.29, 5.453, -5.426], [0.002, -0.0, -5.424], [-1.565, 2.727, -5.406], [-3.149, 5.448, -5.427], [-7.856, -0.909, -4.76], [-1.575, 4.544, -4.759], [-4.724, -0.908, -4.758], [-6.293, 1.811, -4.765], [-7.862, 4.539, -4.764], [-3.143, 7.263, -4.762], [-3.144, 1.814, -4.762], [-4.72, 4.544, -4.759], [-7.864, -0.908, -2.798], [-1.573, 4.54, -2.798], [-4.718, -0.908, -2.798], [-6.291, 1.816, -2.798], [-7.864, 4.54, -2.798], [-3.145, 7.264, -2.798], [-3.145, 1.816, -2.798], [-4.718, 4.54, -2.798], [-6.291, 0.0, -2.226], [-7.864, 2.724, -2.226], [-3.145, 0.0, -2.226], [-4.718, 2.724, -2.226], [-6.291, 5.448, -2.226], [0.0, 0.0, -2.226], [-1.573, 2.724, -2.226], [-3.145, 5.448, -2.226], [-6.291, 0.0, -0.334], [-7.864, 2.724, -0.334], [-3.145, 0.0, -0.334], [-4.718, 2.724, -0.334], [-6.291, 5.448, -0.334], [0.0, 0.0, -0.334], [-1.573, 2.724, -0.334], [-3.145, 5.448, -0.334], [-7.864, -0.908, 0.334], [-1.573, 4.54, 0.334], [-4.718, -0.908, 0.334], [-6.291, 1.816, 0.334], [-7.864, 4.54, 0.334], [-3.145, 7.264, 0.334], [-3.145, 1.816, 0.334], [-4.718, 4.54, 0.334], [-7.864, -0.908, 2.3], [-1.573, 4.54, 2.3], [-4.718, -0.908, 2.3], [-6.291, 1.816, 2.3], [-7.864, 4.54, 2.3], [-3.145, 7.264, 2.3], [-3.145, 1.816, 2.3], [-4.718, 4.54, 2.3], [-6.291, 0.0, 2.872], [-7.864, 2.724, 2.872], [-3.145, 0.0, 2.872], [-4.718, 2.724, 2.872], [-6.291, 5.448, 2.872], [0.0, 0.0, 2.872], [-1.573, 2.724, 2.872], [-3.145, 5.448, 2.872], [-6.28, -0.007, 4.765], [-7.867, 2.725, 4.768], [-3.151, -0.002, 4.764], [-4.709, 2.722, 4.768], [-6.295, 5.453, 4.761], [-0.002, 0.004, 4.768], [-1.573, 2.727, 4.77], [-3.143, 5.452, 4.772], [-7.858, -0.901, 5.424], [-1.575, 4.54, 5.43], [-4.71, -0.913, 5.453], [-6.289, 1.81, 5.408], [-7.862, 4.545, 5.426], [-3.153, 7.275, 5.43], [-3.136, 1.804, 5.435], [-4.727, 4.545, 5.414], [-6.3, 5.428, 8.018], [-7.831, 2.73, 7.936], [-6.283, 1.812, 7.357], [-4.734, 4.547, 7.367], [-7.853, -0.892, 7.382], [-3.161, 7.284, 7.391], [-3.126, 1.796, 7.406], [-7.867, 4.543, 7.388], [-4.706, -0.924, 7.43], [-1.58, 4.543, 7.422], [-4.709, 2.725, 7.907], [-0.005, 0.017, 7.945], [-6.276, 0.008, 7.971], [-3.186, 5.473, 7.926], [-3.153, -0.011, 8.052], [-1.56, 2.706, 7.972], [-7.984, 4.524, 10.6], [-4.69, 2.728, 9.749], [-4.824, -0.993, 10.694], [-1.619, 4.616, 10.237], [-0.016, 0.062, 9.804], [-6.263, 0.031, 9.849], [-3.216, 5.502, 9.816], [-3.168, -0.029, 10.005], [-1.559, 2.733, 9.91], [-3.175, 1.839, 10.572], [-7.823, 2.715, 9.848], [-6.321, 5.375, 9.939], [-6.205, 1.838, 10.56], [-4.69, 4.482, 10.606], [-3.085, 7.284, 10.617], [-7.802, -0.881, 10.606], [-3.275, -0.118, 13.187], [-1.328, 3.569, 12.981], [-6.56, 4.609, 13.306], [-4.388, 2.71, 12.652], [-1.746, 7.353, 12.838], [-6.786, -1.006, 13.061], [-1.154, 6.052, 14.998], [-5.324, -1.271, 15.287], [-3.399, 2.443, 15.132], [-6.399, 1.671, 15.711], [-4.231, 5.404, 15.911], [-0.574, 0.885, 15.77], [-3.675, 0.272, 16.327], [-7.372, 4.687, 16.317], [-1.641, 3.885, 16.196], [-2.331, -0.49, 18.222], [-6.06, 3.979, 18.229], [-0.242, 3.06, 18.033], [-3.38, 2.519, 18.681], [-5.464, -1.181, 18.638], [-1.298, 6.073, 18.704], [-4.333, 5.465, 19.209], [-6.546, 1.768, 19.189], [-0.738, 1.041, 19.303], [-3.158, 4.803, 21.319], [-5.007, 0.884, 20.874], [-8.6, 5.54, 20.909]]}}], "notes_on_the_results": {"notes": ["the search could add or remove atoms at the chemical potentials given, as if from a reservoir, and the interface energy includes what that gained; had the two crystals been their only source, with pure elements left over or the alloy's proportions shifted, the same cells would give 1.94 J/m², or less if those elements reacted in turn"]}, "run_times": ["structure search with the learned potential PET-MAD, 3 runs (155 to 185 atoms): 977 to 1,020 s each on 16 vCPUs (AMD EPYC).", "r²SCAN relaxation in our DFT code, 2 runs (155 to 185 atoms): 285 to 451 s each on 16 vCPUs (AMD EPYC).", "r²SCAN single point in our DFT code (155 atoms): 535 s on 16 vCPUs (AMD EPYC).", "r²SCAN single point in our DFT code (185 atoms): 279 s on 16 vCPUs (Intel Xeon)."]}